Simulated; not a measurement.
{"material": "amorphous In₉₁Zn₉ oxide", "family": "amorphous oxide semiconductors", "design": {"base": "In", "second": "Zn", "second_percent": 9, "third": null, "third_percent": 0, "fourth": null, "fourth_percent": 0}, "nominal_atomic_percent": {"In": 37.07, "O": 59.27, "Zn": 3.67}, "method": "The learned potential PET-MAD-S 1.6 cooled 6 melts of about 102 atoms (starting temperature 3000 to 3500 K) at 66 to 700 K/ps, with its pressure corrected to DFT's, to 45% of their starting temperature, and then to 300 K in a few ps. r²SCAN+rVV10 then relaxed each glass's atoms and volume at 0 K. Springs kept the hot anions from pairing. So fast a quench leaves more disorder than a real glass has, and the composition may really crystallise or unmix. VASP then calculated the cells in r²SCAN+rVV10 at one k-point, without spin. A cell counts as relaxed if no force is over 0.15 eV/Å. A learned potential proposes how the ions follow a strain or a field, and directions in which it slides are pinned. That can leave one cell's modulus a fifth too high. The moduli are Voigt's averages, an upper bound. Neighbours are counted within 1.32 times the cation's usual distance to its three nearest anions, and their means are over the cations. The mean bond length averages each kind of bond's median. The formation energy is from the elements' crystals and molecules, whose runs had their own cutoff and k-meshes, with no correction. The electrons' responses are plain r²SCAN's. ε∞ is from our DFT code, by perturbation theory on a 3×3×3 mesh, with the cells as VASP had relaxed them. The ions' part of κ is VASP's, with Born charges from a finite field at one k-point. The spectrum is VASP's, of independent electrons on a 3×3×3 mesh, with the empty bands raised by HSE06's shift. Tauc's line is fitted where α is 30,000 to 200,000 per cm, and no gap is given where it ends well below the cells' lowest transitions. The index is at 633 nm, from our DFT code's ε∞, with that spectrum's dispersion.", "check_against_measurements": {"summary": "Against measurements on dense films and bulk glasses of oxides and oxynitrides, this method's mean error, and its root-mean-square error in a change, were: density 1% low and 5% (45 cases); Young's modulus 18% low and 21% (29 cases); index 1% high and 3% (34 cases); dielectric constant κ 3% low and 37% (76 cases); Tauc gap 13% low and 23% (31 cases, and 1 with no value). Over amorphous materials of all sorts, they were 1% high and 2% for 50 bond lengths, and 1% high and 13% for 53 coordination numbers. No formation energy or thermal conductivity was compared. Those cases had ε∞ from VASP's finite field at one k-point, so the index and κ with our DFT code's ε∞ haven't been compared with measurements.", "properties": {"density": {"bar": "met", "least_change_taken_as_resolved": "12%"}, "Young's modulus": {"bar": "missed, with an error in a change of 21% (23% among films), against a bar of 11% and 64% for predicting no change", "least_change_taken_as_resolved": "26%"}, "refractive index": {"bar": "missed, with an error in a change of 4.1% among films, against a bar of 3.5% and 19% for predicting no change", "least_change_taken_as_resolved": "7%"}, "dielectric constant κ": {"bar": "missed, with an error in a change of 37% (45% among films), against a bar of 15% and 90% for predicting no change", "least_change_taken_as_resolved": "57%"}, "mean bond length": {"bar": "missed, with an error in a change of 2.7% among films, against a bar of 2% and 22% for predicting no change", "least_change_taken_as_resolved": "4%"}, "mean coordination number": {"bar": "missed, with an error in a change of 13% (15% among films), against a bar of 10% and 69% for predicting no change", "least_change_taken_as_resolved": "17%"}}}, "density_g_per_cm3": {"mean": 6.862, "standard_error": 0.02, "cells": 6}, "youngs_modulus_gpa": {"mean": 110.396, "standard_error": 4.835, "cells": 6}, "refractive_index": {"mean": 2.215, "standard_error": 0.005, "cells": 4}, "static_dielectric_constant": {"mean": 15.958, "standard_error": 0.909, "cells": 4}, "mean_coordination": {"mean": 5.56, "standard_error": 0.023, "cells": 6}, "mean_bond_length_angstrom": {"mean": 2.153, "standard_error": 0.002, "cells": 6}, "formation_energy_ev_per_atom": {"mean": -1.766, "standard_error": 0.005, "cells": 6}, "reuss_lower_bound_on_youngs_modulus_gpa": 91.255, "neighbours": {"In": {"O": {"number": 5.659, "median_distance_angstrom": 2.164}}, "O": {"In": {"number": 3.543, "median_distance_angstrom": 2.164}, "Zn": {"number": 0.277, "median_distance_angstrom": 2.021}}, "Zn": {"O": {"number": 4.545, "median_distance_angstrom": 2.021}}}, "notes_on_the_results": {"remarks": ["3 of the 6 melts showed Bragg peaks at first, and ended amorphous only when cooled again, faster.", "HSE06's highest filled and lowest empty levels at Γ, which may be a defect's, lie 1.98, 1.86, 1.89, 1.82 eV apart in the cells. It puts the six levels on each side of the gap 1.07 eV further apart, on average, than r²SCAN does.", "No Tauc gap is given, since the fitted line ends below the cells' lowest transitions.", "The cells' own indices are 2.220, 2.227, 2.202, 2.213, and those cells' mean density is 6.864 g/cm³.", "These cells' mean spectrum absorbs at the index's wavelength (α is about 2,000 cm⁻¹), so that figure is the real part."]}, "run_times": ["melt and quench on the learned potential PET-MAD-S 1.6, 5 runs (98 to 103 atoms): 2,167 to 8,448 s each on 16 vCPUs (AMD EPYC, Intel Xeon).", "melt and quench on the learned potential PET-MAD-S 1.6 (101 atoms): 14,537 s on 4 vCPUs (AMD EPYC).", "r²SCAN response to a field in our DFT code, 4 runs (98 to 103 atoms): 30 to 35 s each on one H100."]}